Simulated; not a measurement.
{"step": "H2O2* → OOH* + H*", "covered_by": "hfac*, 2 in the cell, or 1.3 a nm²", "abbreviations": {"hfac": "hexafluoroacetylacetonate, C5HO2F6"}, "face": "Rh(111)", "about": "Part of a network of reactions for the thermal atomic layer deposition of Rh on itself. The slab was cut from the crystal at rev-vdW-DF2's lattice (a = 3.811 Å), and is 6.6 Å thick, with its lowest 50% of atoms held. In rev-vdW-DF2's tests of this slab with Cl, CO and an adatom, a finer k-mesh than the energies' moved an energy of adsorption by up to 0.01 eV (0.6%), a wider cell (where the site was the same) by 0.04 eV (2.1%), and more held layers by 0.06 eV (3.0%), where the percentages are of those energies' mean size. The clean slab has no moment in rev-vdW-DF2, but r²SCAN+rVV10 has a magnetic state that is 3 meV an atom lower, which isn't used.", "method": "Plane-wave PAW DFT in our DFT code. rev-vdW-DF2 made the structures and vibrations, from starts that learned potentials proposed, and r²SCAN+rVV10, optB88-vdW and RPBE are single points on those structures. optB88-vdW is close kin to rev-vdW-DF2, so their agreement shows little. RPBE has no dispersion, so it binds large fragments too weakly, to the slab and to each other. A star marks what is adsorbed. Energies are electronic, with no zero-point energy unless they say so. PET-MAD ran with D3 dispersion. The slab is Rh100, with its lowest 50 atoms held, in a cell of 1.57 nm² by 25 Å, with a dipole correction. Its k-mesh is 2×2 shifted for structures and 3×3 for energies, which are extrapolated from a Gaussian smearing of 0.2 eV. Each energy had a search for lower electronic states. rev-vdW-DF2's also tested for a magnet, and the other methods have spin only where it found one. In a bond or a structure the slab's atoms are marked (s) and the layer's (l), and z is from the slab's highest atom under the layer alone. Atoms count as bonded within 1.22 times the sum of their covalent radii plus 0.1 Å, and hollows of different stacking aren't told apart. Wavenumbers are with the slab held still, so by the reduced mass the stretch of a bond to one of its atoms is too low, by up to about half where that atom is much the lighter. The layer is held still too, so the stretch of a heavy atom's bond to one of its light atoms can be several times too low. The layer's copies are spectators, and whatever the equation names is added to them. Every structure has that same count, which stay whole on the slab but are arranged anew, and its energy is taken against the layer alone, as its own search arranged it, which needn't be the lowest way. What is added can squeeze the spectators into the rest of a small cell, which can cost more than on a wide face at this coverage. Only a metal atom that is added, bare or in a complex, may bond to spectators, and not if one of its ligands is their like. Any other bond to one counts as another species, and so as another step. Whether such a layer would form, or last at a process's temperature, isn't tested here. Each reactant and product is at its lowest found, in a cell of its own with the whole layer.", "the_layer_alone_in_rev-vdW-DF2": {"copies_by_their_bonds": {"C to 1 Rh (×3); O to 1 Rh; O to 2 Rh": 2}}, "search": "The learned potential PET-MAD began 18 scans and 40 guesses with the bonds half made, tried tops in 80 further arrangements of the spectators, and refined the lowest. DFT tried 3 of its lowest paths, and a lower one may exist. Moves between sites, of the spectators too, are taken to be faster than the step.", "known_errors": ["Against 15 barriers of small molecules on Ru, Rh, Ir and NiAl, derived from measurements (three are those of functionals that match molecular beams, one of them RPBE), the mean absolute error was 0.41 eV (46% of the mean size) in rev-vdW-DF2, 0.50 (55%) in r²SCAN+rVV10, 0.35 (39%) in optB88-vdW and 0.16 (18%) in RPBE. On average rev-vdW-DF2 put the 7 from the gas 0.56 eV (77%) too low, the 5 splittings on the surface 0.29 eV (31%) too low and the 3 recombinations 0.28 eV (22%) too high. In rev-vdW-DF2, 29 differences between them of over 0.2 eV (0.87 on average) were 58% off, and 86% had the right sign. So rev-vdW-DF2 missed our pass mark (0.2 eV and 25%, with differences under 50% off and 85% right in sign). RPBE met it. Trends between faces are barely tested. No measured case had a halogen, a precursor or a large ligand, or was on Mo or a silicide.", "That check is of clean faces. Among spectators only two values were checked, water's binding among O on Ru and CO's barrier to burning among O on Rh (with 0.44 of a layer, against the measured 0.5), and the mean absolute error was 0.18 eV (20% of the mean size) in rev-vdW-DF2, 0.33 (37%) in r²SCAN+rVV10, 0.18 (21%) in optB88-vdW and 0.27 (30%) in RPBE. These are too few for a pass.", "A lower arrangement may exist. A fragment that is no step's reactant has seldom had such a start.", "Of 161 random states and tops on covered faces, a search twice as long from another seed found one lower by over 0.1 eV for 29 (18%), by 1.12 eV at most, and only a higher one for 25. It found one for 1 of the 2 that had none.", "In 14 random cases with no spin in the narrower cells, VASP's r²SCAN+rVV10 gave the saddles' heights over their two ends within 0.008 eV of this program's on average (1.0% of their mean size), and 0.04 eV at worst."], "outcome": "On the lowest proposed path DFT couldn't converge this step's saddle, so the barrier is only an estimate, which may be too high or too low. The top is no stationary point: DFT relaxed it with its reacting coordinates held where PET-MAD's path was highest, and with springs on any other bond within the adsorbate that was about to part. ", "in_rev-vdW-DF2": {"apart": {"H2O2*": "O to 1 Rh", "H*": "H to 3 Rh"}, "at_the_top": {"bonds_to_the_slab_Å": {"O1–Rh(s)": [2.06], "H2–Rh(s)": [1.76], "O3–Rh(s)": [2.17]}, "own_bonds_Å": {"O1–O3": 1.5, "O3–H4": 1.04}, "bader_charge_e": -0.15, "bader_charges_e": {"O1": -0.4, "H2": 0.19, "O3": -0.56, "H4": 0.62}, "work_function_eV": {"the_layer_alone": 5.93, "with_it": 6.0}, "wavenumbers_cm-1": "990i 174 215 283 316 411 582 654 971 1001 1431 2426", "to_the_nearest_spectators_Å": ["H4–O(l) 1.54", "O1–O(l) 3.24"]}}, "notes": ["OOH* has no energy on this layer, as no state was found in which both stay whole, with no bond between them that would count as another species.", "Some of the clean face's values are from a cell of another width.", "The clean face's top is no saddle."], "doubts": ["The barrier to getting through the layer from the gas has no estimate here, and may be what limits this step.", "Some of these results are doubtful; see the notes after them."], "notes_on_the_results": {"doubts": ["In rev-vdW-DF2 1 of 4 starts of H2O2* didn't stay as they were. The lowest of those became 2 OH*, 1.96 eV below the given state, which may be short-lived."]}, "run_times": ["a search for a fragment's layers with the learned potential PET-MAD (184 atoms): 4,902 s on 16 vCPUs (AMD EPYC).", "anneals by molecular dynamics, and relaxations with a learned potential, and not DFT (128 atoms): 99 s on one shared H100.", "relaxations with a learned potential, and not DFT (128 atoms): 2 s on one shared H100.", "rev-vdW-DF2 relaxation of a slab in our DFT code, 4 runs (128 atoms): 282 to 428 s each on 16 vCPUs (AMD EPYC).", "rev-vdW-DF2 single point on a slab in our DFT code, with a search for lower electronic states, 4 runs (128 to 132 atoms): 104 to 2,424 s each on 16 vCPUs (AMD EPYC, Intel Xeon).", "a search for a fragment's poses with the learned potential PET-MAD (104 atoms): 312 s on 16 vCPUs (Intel Xeon).", "a search for a step's saddles with the learned potential PET-MAD, 2 runs (104 to 132 atoms): 1,473 to 3,385 s each on 16 vCPUs (AMD EPYC, Intel Xeon).", "a search for a fragment's poses among spectators with the learned potential PET-MAD (132 atoms): 666 s on 16 vCPUs (Intel Xeon).", "rev-vdW-DF2 search for a saddle and its ends in our DFT code, with the learned potential PET-MAD choosing the steps (132 atoms): 8,673 s on 16 vCPUs (Intel Xeon).", "r²SCAN+rVV10 single point on a slab in our DFT code, with a search for lower electronic states, 2 runs (128 to 132 atoms): 477 to 762 s each on 16 vCPUs (AMD EPYC, Intel Xeon).", "optB88-vdW single point on a slab in our DFT code, with a search for lower electronic states, 2 runs (128 to 132 atoms): 128 to 548 s each on 16 vCPUs (AMD EPYC, Intel Xeon).", "RPBE single point on a slab in our DFT code, with a search for lower electronic states, 2 runs (128 to 132 atoms): 91 to 121 s each on 16 vCPUs (AMD EPYC).", "rev-vdW-DF2 force constants of an adsorbate by finite differences in our DFT code (132 atoms): 3,143 s on 16 vCPUs (Intel Xeon)."]}